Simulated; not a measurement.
{"formula": "Ba2Mg3AgGe4", "space_group": "P-4m2", "property": "orbital make-up of the electronic states", "method": {"name": "r²SCAN, with Löwdin's projections of the states", "program": "our DFT code", "known_error": "In our tests on 61 crystals, our DFT code and VASP agreed within 0.05 eV on a centre and 1 point on a share nine times in ten, but another choice of orbitals often changes a share by 10 to 60% of itself, and typically moves a centre by 0.1 eV, or by 0.3 for an early metal's d and 0.7 for a metal's p."}, "notes": ["Our DFT code projects the states on free atoms' orbitals, made orthogonal by Löwdin's method, and our own script averages over energy, so counts and shares are approximate.", "A shell's centre is the mean energy of the middle 80% of its filled states, over all its element's atoms, and its marks are the means around their 10% and 90% points. Its count includes its share of the bonds, so a formally empty shell has one too.", "Energies are from the Fermi level, and states are counted down to −12 eV, or −17 for Ba 5p, Ge 4s and Ge 4p. A shell may have gaps between its marks, so its centre is a mean and needn't be a level. Weight in a distant band can pull a mark far out, and the centre too.", "Densities of states are of both spins, and are converged to about 5%, except beside narrow peaks and in dips. Those at the Fermi level are averaged over about 0.1 eV, so beside a steep edge they take in its tail.", "The rest of the states lies in shells that aren't named, such as most elements' outer s, or in no orbital, as between the atoms. Most metals' empty p shells aren't projected on, so their neighbours' counts and shares take in part of that weight.", "The empty d shell of Ba is projected on for the shares, and not for the counts.", "The d shell of Ba is wide enough to take in part of the neighbours' states, so its weight at the Fermi level can be too high.", "These states are calculated without spin–orbit coupling, which would split Ba 5p."], "structure": {"cell": {"a": 4.664, "c": 11.193}, "sites": [["Ba", "2g", 0, 0.5, 0.2477], ["Mg", "1a", 0, 0, 0], ["Mg", "2g", 0, 0.5, 0.629], ["Ag", "1b", 0.5, 0.5, 0], ["Ge", "1c", 0.5, 0.5, 0.5], ["Ge", "1d", 0, 0, 0.5], ["Ge", "2g", 0, 0.5, 0.8704]], "relaxed_in": "r²SCAN", "starting_structure": "a calculated one from the Alexandria database"}, "values": {"filled_shells": {"Ba 5p": {"electrons_per_atom": 6.0, "centre_eV": -13.45, "lower_mark_eV": -13.6, "upper_mark_eV": -13.0}, "Ag 4d": {"electrons_per_atom": 9.8, "centre_eV": -4.62, "lower_mark_eV": -4.9, "upper_mark_eV": -3.8}, "Ge 4s": {"electrons_per_atom": 1.7, "centre_eV": -8.06, "lower_mark_eV": -9.3, "upper_mark_eV": -4.2}, "Ge 4p": {"electrons_per_atom": 3.8, "centre_eV": -1.87, "lower_mark_eV": -4.5, "upper_mark_eV": -0.5}}, "states_at_the_fermi_level_per_eV_per_atom": 0.38, "mean_states_per_eV_per_atom_in_ranges_from_the_fermi_level": {"−1.5 to 0 eV": 0.59, "−0.3 to 0 eV": 0.34, "0 to 0.3 eV": 0.36, "0 to 1.5 eV": 0.19}, "shares_at_the_fermi_level_percent": {"Ge 4p": 70, "Ba 5d": 15, "Ag 4d": 4, "Ge 4s": 3, "the rest": 7}, "states_at_the_fermi_level_per_eV_per_atom_of_its_element": {"Ba 5d": 0.29, "Ag 4d": 0.15, "Ge 4s": 0.032, "Ge 4p": 0.66}}, "ground_state": {"method": "r²SCAN", "program": "our DFT code", "energy_above_hull_meV_per_atom": 88, "magnetic_order": "none"}, "notes_on_the_results": {"notes": ["Within 1.5 eV of the Fermi level the density of states, per eV and atom and averaged over about 0.1 eV, is highest (0.72) at −0.80 eV. It stays above half of that from −2.98 to −0.18 eV, which reaches beyond those 1.5 eV. Within 1.5 eV of the Fermi level it is lowest (0.10) at +1.05 eV."]}, "run_times": {"this_property": ["Our DFT code, r²SCAN single point with density of states, 2 runs (10 atoms, 256 k-points, 1,176-point k-mesh for the density of states): 21 to 33 s each on 16 vCPUs (AMD EPYC).", "Of these, the runs added for the analysis of the shells (methods run: r²SCAN) used 5.6 vCPU-minutes.", "Of these, the runs added for the analysis of the Fermi level (methods run: r²SCAN) used 8.8 vCPU-minutes.", "A calculation may also rest on runs that weren't added for it."]}}